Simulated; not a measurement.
{"formula": "Ti3NiIr2GaAl2", "space_group": "Amm2", "property": "electric field gradients and quadrupole couplings", "method": {"name": "r²SCAN", "program": "our DFT code", "known_error": "These runs use's own PAW data, which differ from the ground state's."}, "notes": ["The gradients are for atoms at rest. Vzz is the tensor's principal value of largest size. A coupling is the size of eQVzz/h, for the isotope's tabulated quadrupole moment Q (Stone, IAEA, INDC(NDS)-0833, 2021). A site's number counts its element's sites in the structure's order.", "Spin–orbit coupling is left out, which can move the gradients at and beside Ir. In our tests it moved some heavy elements' by next to nothing, and Bi's in Bi₂Se₃ by over half."], "caution": "Some of these results are doubtful; see the notes after them.", "values": {"sites": {"Ti1": {"Vzz_1e21_V_per_m2": 4.06, "asymmetry": 0.29, "isotope": "49Ti", "quadrupole_coupling_size_MHz": 24.3, "highest_NQR_line_MHz": 5.16}, "Ti2": {"Vzz_1e21_V_per_m2": 3.17, "asymmetry": 0.37, "isotope": "49Ti", "quadrupole_coupling_size_MHz": 18.9, "highest_NQR_line_MHz": 4.0}, "Ni": {"Vzz_1e21_V_per_m2": 1.33, "asymmetry": 0.6, "isotope": "61Ni", "quadrupole_coupling_size_MHz": 5.22, "highest_NQR_line_MHz": 2.76}, "Ir": {"Vzz_1e21_V_per_m2": 26.5, "asymmetry": 0.26, "Vzz_axis": "along a", "isotope": "191Ir", "quadrupole_coupling_size_MHz": 522, "highest_NQR_line_MHz": 264}, "Ga": {"Vzz_1e21_V_per_m2": 5.39, "asymmetry": 0.14, "isotope": "69Ga", "quadrupole_coupling_size_MHz": 22.3, "highest_NQR_line_MHz": 11.2}, "Al": {"Vzz_1e21_V_per_m2": 1.52, "asymmetry": 0.2, "isotope": "27Al", "quadrupole_coupling_size_MHz": 5.38, "highest_NQR_line_MHz": 1.6}}}, "structure": {"cell": {"a": 3.013, "b": 12.26, "c": 7.134}, "sites": [["Ti", "2a", 0, 0, 0], ["Ti", "4d", 0, 0.1929, 0.4121], ["Ni", "2a", 0, 0, 0.6044], ["Ir", "4e", 0.5, 0.1691, 0.1038], ["Ga", "2b", 0.5, 0, 0.3383], ["Al", "4e", 0.5, 0.1313, 0.7408]], "relaxed_in": "r²SCAN", "starting_structure": "a calculated one from the Open Quantum Materials Database"}, "ground_state": {"method": "r²SCAN", "program": "our DFT code", "energy_above_hull_meV_per_atom": 12, "magnetic_order": "none"}, "notes_on_the_results": {"notes": ["By Löwdin's projections in our DFT code, Ir's d orbitals hold 7.98 electrons, and dxy + dx²−y² − (dxz + dyz)/2 − dz² is +0.11, with z along the axis of Vzz. These counts move charge from anions to cations, so they compare only between sites with like neighbours, and to about 0.03 electron. A positive imbalance makes Vzz more positive, but uneven p orbitals, which aren't counted, often outweigh it.", "The gradient at Ir is less sure than the known error says.", "The gradient at Ni is less sure than the known error says. In our repeats of gradients over 0.3 × 10²¹ V/m² that passed our other checks, our DFT code's and VASP's sizes differed by over a quarter at 17 of 48 sites of Ni, against 4% of the sites of most other elements.", "At Ti1, Ti2, Ni, Ga and Al, a coarser mesh of k-points may change the gradient by up to a quarter, or by 0.04 × 10²¹ V/m² where it is small."]}, "run_times": {"this_property": ["Our DFT code, r²SCAN single point with electric field gradients (9 atoms, 3,072 k-points): 93 s on 4 vCPUs (Intel Xeon).", "Our DFT code, r²SCAN single point with electric field gradients on a coarser k-mesh as a check (9 atoms, 1,440 k-points): 68 s on 4 vCPUs (Intel Xeon).", "Our DFT code, r²SCAN single point (9 atoms, 660 k-points): 51 s on 4 vCPUs (AMD EPYC).", "Together these used 14 vCPU-minutes."]}}